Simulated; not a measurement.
{"formula": "Ba4PdI4", "space_group": "C2/m", "property": "relaxed structure and formation energy", "method": {"name": "r²SCAN+rVV10", "program": "dft", "known_error": "On compounds with a large volume per atom in our tests, it missed measured formation enthalpies by 0.06 eV per atom and volumes by 1.7% on average. Its competing phases and elements may have used any of our builds. Put on one zero, their energies agreed within 0.13 meV per atom in nine of ten, but about one magnetic run in fifty ended in another state."}, "notes": ["In our tests the cohesive energies of 22 transition metals missed by 0.4 eV per atom on average, and a compound carries its elements' errors in proportion.", "A label such as Ba1 counts that element's sites, in the structure's order.", "The formation energy is relative to bcc Ba, fcc Pd (ferromagnetic in r²SCAN+rVV10, unlike the real metal; the moments lower that metal by about 10 meV per Pd atom) and solid I₂.", "Without a U, r²SCAN+rVV10 can turn an insulating oxide or halide with moments into a metal.", "r²SCAN+rVV10 can give a metal moments that are too large, or that the real one lacks, and can choose the wrong order."], "caution": "Some of these results are doubtful; see the notes after them.", "values": {"formation_energy_eV_per_atom": -1.519, "cohesive_energy_eV_per_atom": 3.65, "band_gap_eV": 0.0, "states_at_fermi_level_per_eV_per_atom": 0.12, "unenhanced_sommerfeld_coefficient_mJ_per_K2_per_mol_of_atoms": 0.28, "density_g_per_cm3": 4.77, "volume_Å3_per_atom": 44.98, "magnetic_order": "antiferromagnetic", "kind_of_order_is_decided_in_this_method": false, "net_moment_μB_per_formula_unit": 0.0, "dimensions_of_bonding": 3, "is_polar": false, "nearest_neighbours_Å": {"Ba–Pd": 2.95, "Ba–I": 3.51}, "neighbours": {"Ba1": "1 Pd at 2.95 Å and 5 I (2 at 3.51, 2 at 3.53 and 1 at 3.59 Å)", "Ba2": "2 Pd at 3.32 Å and 4 I (1 at 3.51, 1 at 3.56 and 2 at 3.65 Å)", "Pd": "6 Ba (2 at 2.95 and 4 at 3.32 Å, the nearest two 180° apart) [octahedron, uneven bonds]", "I1": "5 Ba (2 at 3.53, 1 at 3.56 and 2 at 3.65 Å)", "I2": "4 Ba (3 at 3.51 and 1 at 3.59 Å)"}, "energy_above_hull_meV_per_atom": null}, "structure": {"cell": {"a": 17.016, "b": 4.814, "c": 11.374, "beta": 119.66}, "sites": [["Ba", "4i", 0.1689, 0, 0.2637], ["Ba", "4i", 0.4199, 0, 0.1133], ["Pd", "2a", 0, 0, 0], ["I", "4i", 0.2086, 0, 0.8072], ["I", "4i", 0.3864, 0, 0.5648]], "relaxed_in": "r²SCAN+rVV10", "before_relaxation": {"source": "a calculated one from the Alexandria database", "space_group": "C2/m", "cell": {"a": 17.515, "b": 4.829, "c": 12.147, "beta": 121.49}, "sites": [["Ba", "4i", 0.1776, 0, 0.2632], ["Ba", "4i", 0.4229, 0, 0.1045], ["Pd", "2a", 0, 0, 0], ["I", "4i", 0.2049, 0, 0.8118], ["I", "4i", 0.3814, 0, 0.5807]]}}, "notes_on_the_results": {"notes": ["A learned potential took the first steps in at least one of the crystal's relaxations, and DFT finished the one that gave this structure. No distortion of lower symmetry was looked for, except any that an order of spins or orbitals brings, so the crystal may be unstable against one.", "The energy above the hull has no value, since the competing phases weren't searched for spins that no one atom holds, which could lower them too. Nor were the elements, so the formation energy may be too low. The crystal's state without spin lies at least 30 meV per atom above the hull, by our list of measured and predicted phases in the same method, and perhaps much more.", "The states at the Fermi level are averaged over about 0.1 eV. Its bands overlap so little that this average may be what gives it most of them, so they and the Sommerfeld coefficient are only rough.", "Through its 5 I, Ba1 shares edges with 5 Ba, and corners with 7 Ba (Ba–I–Ba 78 to 178°). Through its 4 I, Ba2 shares edges with 3 Ba, and corners with 9 Ba (Ba–I–Ba 78 to 178°). That count leaves out Pd.", "The magnetic order is undecided, since the runs disagree on how the lowest states rank. The spin density's absolute value adds up to 1.11 μB per formula unit, and the moments within atomic spheres, without their signs, to 0.04. Before it's relaxed, this state lies 4.1 meV per atom below the one without spin. Another pattern of the spins is too close in energy to rank, so the pattern is in doubt, and with it the bands near the Fermi level. DFT often gives a crystal a spread spin that the real one lacks, so that spin, and any gap that it opens, may not be real.", "In its magnetic order, a distortion shifts atoms by up to 0.01 Å, which is averaged out in the structure that is given.", "It has no gap, as the valence and conduction bands overlap, by at least 0.03 eV.", "Its bands and formation energy have no values with spin–orbit coupling, since the further runs for that didn't find the crystal's magnetic state again.", "The calculation leaves out spin–orbit coupling, which would change its few states at the Fermi level."]}, "run_times": {"relaxation_and_ground_state": ["The learned potential PET-MAD, first guess at the structure, which DFT may not use (9 atoms): 11 s on 4 vCPUs (Intel Xeon).", "r²SCAN+rVV10 single point, 3 runs (9 atoms): from 30 s (24 k-points, spin-polarised) to 43 s (96 k-points, light settings) on 4 vCPUs (Intel Xeon), summing to 1.8 min.", "r²SCAN+rVV10 single point, 30 runs: from 7 s (9 atoms, 120 k-points, spin-polarised, light settings) to 2.1 min (18 atoms, 48 k-points, spin-polarised, light settings) on 16 vCPUs, summing to 16 min.", "r²SCAN+rVV10 relaxation, 10 runs (9 atoms): from 8 s (48 k-points, 2 steps) to 58 s (108 k-points, spin-polarised, 9 steps) on 16 vCPUs (Intel Xeon), summing to 4.5 min.", "r²SCAN+rVV10 single point, 21 runs: from 11 s (9 atoms, 24 k-points, light settings) to 23 min (18 atoms, 60 k-points, spin-polarised) on 4 vCPUs (Intel Xeon), summing to 47 min.", "r²SCAN+rVV10 single point, 4 runs (18 atoms, spin-polarised): from 2.7 min (80 k-points) to 7.2 min (120 k-points) on 16 vCPUs (Intel Xeon), summing to 17 min.", "r²SCAN+rVV10 relaxation (18 atoms, 80 k-points, spin-polarised, 5 steps): 7.4 min on 16 vCPUs (Intel Xeon).", "r²SCAN+rVV10 single point with band energies, 3 runs (18 atoms, 80 k-points, spin-polarised): from 1.7 min (bands at 15 k-points) to 3.7 min (bands at 179 k-points) on 16 vCPUs (Intel Xeon), summing to 8.5 min.", "r²SCAN+rVV10 single point with density of states (18 atoms, 36 k-points, 288-point k-mesh for the density of states, spin-polarised): 17 min on 16 vCPUs (Intel Xeon).", "r²SCAN+rVV10+SOC single point with density of states (18 atoms, 36 k-points, 288-point k-mesh for the density of states): 81 min on 16 vCPUs (Intel Xeon).", "r²SCAN+rVV10+SOC single point with band energies (18 atoms, 36 k-points, bands at 11 k-points): 28 min on 16 vCPUs (Intel Xeon).", "Together these used 51 vCPU-hours."]}}